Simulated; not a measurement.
{"formula": "LiClO4", "space_group": "Pnma", "property": "relaxed structure and ground state", "method": {"name": "PBE+D3", "program": "dft", "in_general": "The crystal is relaxed with density functional theory in a plane-wave PAW code, using PBE+D3, with spin. That is PBE, a GGA functional, with the D3(BJ) correction for dispersion forces. DFT starts from a learned potential's guess (PET-MAD or PET-OMat) where that lies near the starting structure, and from the starting structure too where the guess goes far. A few collinear magnetic orders are tried wherever a moment survives, and the relaxation keeps the starting symmetry unless such an order lowers it. All this is at 0 K, for perfectly ordered crystals, without zero-point energy, spin–orbit coupling or a Hubbard U."}, "structure": {"cell": {"a": 8.686, "b": 6.826, "c": 4.857}, "sites": [["Li", "4a", 0, 0, 0], ["Cl", "4c", 0.1819, 0.25, 0.4641], ["O", "4c", 0.1301, 0.25, 0.75], ["O", "4c", 0.3516, 0.25, 0.4534], ["O", "8d", 0.1272, 0.0738, 0.3275]], "relaxed_in": "PBE+D3", "starting_structure": "a measured one from the Crystallography Open Database", "before_relaxation": {"space_group": "Pnma", "cell": {"a": 8.657, "b": 6.913, "c": 4.832}, "sites": [["Li", "4a", 0, 0, 0], ["Cl", "4c", 0.1826, 0.25, 0.4581], ["O", "4c", 0.129, 0.25, 0.7395], ["O", "4c", 0.3499, 0.25, 0.4533], ["O", "8d", 0.1291, 0.0793, 0.3211]]}}, "values": {"volume_Å3_per_atom": 12.0, "density_g_per_cm3": 2.45, "formation_energy_eV_per_atom": -0.628, "band_gap_eV": 5.93, "least_direct_gap_eV": 5.97, "magnetic_order": "none"}, "measured": ["Measured at an unlisted temperature: a = 8.657 Å, b = 6.913 Å and c = 4.832 Å (Wickleder, Zeitschrift für anorganische und allgemeine Chemie 629, 1466, 2003; COD 1536552). The relaxed volume is 0.4% smaller. In the measured cell, the relaxed fractional coordinates put every atom within 0.06 Å of its measured place."], "notes_on_the_results": {"notes": ["Relaxed LiClO₄: space group Pnma, 24 atoms in the primitive cell, 12.00 Å³ per atom, 2.45 g/cm³", "Neighbours: Li has 6 O (2 at 2.00, 2 at 2.15 and 2 at 2.38 Å) [LiO₆ octahedron, uneven bonds, angles 77 to 103°]. Cl has 4 O (2 at 1.45, 1 at 1.46 and 1 at 1.47 Å). O1 has 1 Cl at 1.46 Å and 2 Li at 2.38 Å. O2 has 1 Cl at 1.47 Å and 2 Li at 2.15 Å. O3 has 1 Cl at 1.45 Å and 1 Li at 2.00 Å. The shortest Li–Li distance is 3.41 Å.", "Formation energy: −0.628 eV per atom, from bcc Li (space group Im-3m), Cl₂ molecules and O₂ molecules.", "Magnetism: no moments survive from a start with parallel spins.", "Band gap (PBE+D3): 5.93 eV, indirect, from the zone-boundary point k = (0, 0.5, 0) to Γ. The least direct gap is 5.97 eV, at Γ. Here k is in the reciprocal axes of the conventional cell."]}, "run_times": {"this_calculation": ["The learned potential PET-MAD, first guess at the structure, which DFT may not use (24 atoms): 15 s on 4 vCPUs (AMD EPYC).", "PBE+D3 single point, 2 runs (24 atoms): 21 s (36 k-points, spin-polarised) and 31 s (144 k-points) on 4 vCPUs (Intel Xeon).", "PBE+D3 relaxation (24 atoms, 36 k-points, 6 steps): 23 s on 4 vCPUs (Intel Xeon).", "PBE+D3 single point with band energies (24 atoms, 36 k-points, bands at 69 k-points): 22 s on 16 vCPUs (AMD EPYC).", "PBE+D3 single point with band energies (24 atoms, 36 k-points, bands at 16 k-points): 12 s on 4 vCPUs (Intel Xeon).", "s-dftd3, D3 dispersion energies at several volumes (24 atoms): 1 s on 4 vCPUs (AMD EPYC).", "Together these used 13 vCPU-minutes."]}}